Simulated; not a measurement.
{"formula": "Er3Ni7B2", "space_group": "P6_3/mmc", "property": "Bader charges", "method": {"name": "r²SCAN, with Bader's analysis of the density", "program": "our DFT code", "known_error": "In our tests on ten compounds of lanthanides with 4f in the core, our DFT code's charge on the lanthanide was 0.03 to 0.08 e higher than VASP's, and no other element's differed by more."}, "notes": ["Sites are numbered by element in the order of the structure's list, and are given only where an element's atoms differ by 0.05 e or more.", "A Bader charge is not an oxidation state: in a salt it's usually smaller, and in an alloy it also counts how the atoms share the space.", "Our own script averages the atoms' charges, and gives any maximum of the density on a bond between two like atoms of a non-metal or metalloid to those atoms.", "Electrons between the atoms, as in an electride, count as an atom's unless the density has a maximum there.", "The remaining notes are on the crystal's structure and ground state.", "Er is calculated as trivalent, with its 4f electrons held in the core, so their moment and levels are left out. Its PAW file is pslibrary's, regenerated with an added f projector that was set by agreement with VASP."], "values": {"mean_charges_e": {"Er": 1.44, "Ni": -0.52, "B": -0.35}, "charges_of_unlike_sites_e": {"Er1": 1.57, "Er2": 1.38, "Ni1": -0.71, "Ni2": -0.49}, "mean_basin_volumes_Å3": {"Er": 14.5, "Ni": 13.4, "B": 8.0}}, "structure": {"cell": {"a": 5.006, "c": 14.109}, "sites": [["Er", "2c", "1/3", "2/3", 0.25], ["Er", "4f", "1/3", "2/3", 0.0322], ["Ni", "2a", 0, 0, 0], ["Ni", "12k", 0.1655, 0.331, 0.6485], ["B", "2b", 0, 0, 0.25], ["B", "2d", "1/3", "2/3", 0.75]], "relaxed_in": "r²SCAN", "starting_structure": "a calculated one from the Materials Project"}, "ground_state": {"method": "r²SCAN", "program": "our DFT code", "energy_above_hull_meV_per_atom": 0, "magnetic_order_without_4f_moments": "none"}, "run_times": {"this_property": ["Our DFT code, r²SCAN single point with Bader charges (24 atoms, 400 k-points): 51 s on 16 vCPUs (Intel Xeon)."]}}